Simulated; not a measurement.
{"molecule": "MgH(NEt2)", "what": "The cross section and rate for the ionisation of (diethylamido)hydridomagnesium by electrons, with its polarisability, in the gas", "formula": "C4H11MgN", "ligands": {"NEt2": "diethylamido"}, "about": "Each species is calculated as one molecule in vacuum, in its lowest form found. Molecules are chosen to fill series, and some have never been made.", "series": ["The ions of MH(NEt2), in the gas", "The ions of Mg(NEt2)X, in the gas", "The ions of MgHX, in the gas"], "method": {"structure": "The lowest form found of the neutral, a singlet, from starts that the learned potential OrbMol-v2 proposed. It was relaxed in ωB97X-D3(BJ), in PySCF.", "cross_section": "The binary-encounter-Bethe (BEB) model of Kim and Rudd (Phys. Rev. A 50, 3954), a formula with no fitted constant, on the binding and kinetic energies of Hartree–Fock orbitals from PySCF 2.15.1. Those are in def2-TZVP. The level with the largest share (99%) of the orbital that ωB97X-D3(BJ)'s ion lacks is moved to ωB97M-V's vertical ionisation energy, as is any that lies above that, and the others keep Hartree–Fock's energies, which are often too deep. The rates depend strongly on those levels, so they're rougher than the peak. It's the total over all the ions that a collision gives, but leaves out excitation followed by autoionisation. Orbitals of like energies are listed together. Atoms beyond Ne have that basis uncontracted, and SBKJC core potentials, after Huo and Kim (Chem. Phys. Lett. 319, 576). Ionisation from those cores is left out.", "on_G₀W₀'s_levels": "The same sum, on ωB97X-D3(BJ)'s orbitals in that basis, with their binding energies from PySCF's G₀W₀ (density-fitted, by analytic continuation), and with no level moved. Each estimates a band of the photoelectron spectrum, without spin–orbit coupling, though beyond about 20 eV a real band often breaks up into satellites. Levels that DFT puts deeper than 40 eV only keep DFT's energies, and are marked so. A level's make-up is Löwdin's, in the free atoms' orbitals.", "dipole_and_polarisability": "ωB97M-V without its VV10 term, in PySCF, with all electrons in x2c-TZVPPall and diffuse functions. The polarisability is the electronic part alone, from the dipole in small static fields."}, "checks_against_measurements": ["On 13 measured peak cross sections of main-group molecules (etchants, CO2 and halides of Si, Ga, Ge and Sn), BEB on Hartree–Fock's levels is off by a mean of 1.54 Å² (20.6%), and it misses the limits that were set beforehand (20% in values, 50% in their differences, and 85% of those with the right sign). Its mean signed error is -9.8%, and its largest is 3.71 Å². Its differences between related molecules are 38% off, and 10 of the 11 that are clearly not zero have the right sign. On those 13, BEB on G₀W₀'s levels is off by 22.7%, and misses the limits too. On 7 more (alcohols, oxides of nitrogen and C2H2), which are too few to judge, the two are off by 12.5% and 20.6%, or 16.1% and 19.5% with a rough value for SiMe4.", "The rates, and the cross sections away from the peak, aren't checked.", "On 240 measured photoelectron bands up to 20 eV, of 50 small closed-shell molecules with no metal (matched in order), G₀W₀ is off by a mean of 0.24 eV (1.6%) and at most 1.0 eV, which passes the limit of 3% that was set beforehand. On 58 measured first bands of closed shells, many with heavy atoms, G₀W₀ is off by a mean of 0.15 eV (1.3%) and at most 0.5 eV, which passes the limit of 3% that was set beforehand. Radicals' aren't checked.", "On 16 measured polarisabilities (of hydrides, halides, three metallocenes and OsO4), ωB97M-V is off by a mean of 0.31 Å³ (3.6%), which passes the limit of 6% that was set beforehand, as do its trends. It had no case like this one, so this counts as unchecked."], "vertical_ionisation_energy_eV": {"ωB97M-V": 7.38, "PBE0-D3(BJ)": 7.23, "r²SCAN-D4": 7.2, "B2GP-PLYP-D3(BJ)": 7.38, "CCSD(T)": 7.47}, "Hartree–Fock_orbitals_[binding_eV,kinetic_eV,electrons]": [[8.5, 38.1, 2, "moved to the ionisation energy"], [10.4, 15.6, 2], [11.9, 32.7, 2], [12.8, 40.9, 2], [12.9, 28.8, 2], [13.9, 29.4, 4], [14.8, 29.0, 2], [15.6, 31.5, 2], [16.3, 24.5, 2], [17.0, 29.0, 2], [17.2, 23.9, 2], [21.2, 34.9, 2], [22.5, 36.9, 2], [25.9, 38.5, 2], [27.9, 35.6, 2], [31.6, 44.4, 2], [305.6, 436.0, 8], [421.5, 601.9, 2]], "BEB_cross_section_Å²": {"8 eV": 0.149, "10 eV": 0.645, "12 eV": 1.36, "15 eV": 3.06, "20 eV": 6.66, "30 eV": 11.8, "50 eV": 15.8, "70 eV": 16.5, "100 eV": 15.8, "200 eV": 12.3, "500 eV": 7.1, "1000 eV": 4.27}, "its_peak": {"eV": 70, "Å²": 16.5}, "BEB_rate_coefficient_for_Maxwellian_electrons_m³_per_s": {"kT = 2 eV": {"value": 8.4e-16, "with_the_methods'_highest_and_lowest_ionisation_energies": [8e-16, 9.2e-16]}, "kT = 3 eV": {"value": 4.9e-15, "with_the_methods'_highest_and_lowest_ionisation_energies": [4.8e-15, 5.2e-15]}, "kT = 5 eV": {"value": 2.6e-14, "with_the_methods'_highest_and_lowest_ionisation_energies": [2.6e-14, 2.7e-14]}, "kT = 10 eV": {"value": 1.2e-13, "with_the_methods'_highest_and_lowest_ionisation_energies": [1.2e-13, 1.2e-13]}}, "on_G₀W₀'s_levels": {"G₀W₀_levels_[binding_eV,kinetic_eV,electrons,make-up]": [[7.6, 38.6, 2, "75% N 2p"], [10.0, 19.9, 2, "66% H 1s"], [11.1, 29.8, 2, "34% N 2p, 25% H 1s"], [12.0, 41.6, 2, "68% C 2p"], [12.3, 29.8, 2, "51% C 2p, 47% H 1s"], [13.1, 31.7, 2, "56% C 2p, 36% H 1s"], [13.3, 28.5, 2, "50% C 2p, 41% H 1s"], [13.9, 29.7, 2, "56% C 2p, 33% H 1s"], [14.6, 32.2, 2, "69% C 2p"], [15.3, 25.0, 2, "64% C 2p, 32% H 1s"], [15.8, 29.5, 2, "58% C 2p, 20% H 1s"], [15.9, 24.1, 2, "60% C 2p, 26% H 1s"], [19.0, 35.6, 2, "34% C 2p, 27% H 1s"], [20.2, 38.2, 2, "39% C 2s, 33% H 1s"], [22.8, 39.5, 2, "42% C 2s, 28% H 1s"], [24.5, 36.5, 2, "57% C 2s, 26% H 1s"], [26.9, 44.9, 2, "37% N 2s, 35% C 2s"], [279.7, 435.5, 8, "99% C 1s", "DFT's"], [390.5, 601.4, 2, "100% N 1s", "DFT's"]], "BEB_cross_section_Å²": {"8 eV": 0.0754, "10 eV": 0.532, "12 eV": 1.39, "15 eV": 3.47, "20 eV": 7.56, "30 eV": 13.2, "50 eV": 17.4, "70 eV": 18.0, "100 eV": 17.2, "200 eV": 13.3, "500 eV": 7.63, "1000 eV": 4.59}, "its_peak": {"eV": 68, "Å²": 18.0}, "BEB_rate_coefficient_for_Maxwellian_electrons_m³_per_s": {"kT = 2 eV": 8.2e-16, "kT = 3 eV": 5.2e-15, "kT = 5 eV": 2.9e-14, "kT = 10 eV": 1.4e-13}, "agreement": "Its first level, at 7.65 eV, is 4% above ωB97M-V's vertical ionisation energy. Its peak is 9% above that on Hartree–Fock's levels, and its rate at kT = 3 eV is 6% above theirs."}, "in_ωB97M-V": {"dipole_moment_D": 1.0, "mean_polarisability_Å³": 13.4}, "atoms_in_ωB97X-D3(BJ)_Å": "Mg 0.000 0.000 0.000; H -0.615 -1.552 0.320; C -0.745 2.548 1.439; C 0.284 2.915 0.375; N 0.689 1.740 -0.359; C 1.665 2.004 -1.390; C 2.035 0.713 -2.113; H -0.324 1.822 2.159; H -1.647 2.103 0.977; H -1.079 3.421 2.020; H 1.151 3.407 0.867; H -0.154 3.684 -0.299; H 2.588 2.459 -0.969; H 1.282 2.736 -2.134; H 1.146 0.261 -2.590; H 2.470 -0.021 -1.409; H 2.779 0.875 -2.908", "run_times": ["ωB97X-D3(BJ) relaxations of a neutral species, with its vibrations, and its single points in four functionals and with spin–orbit coupling, and its ions at that structure, its Hartree–Fock orbitals and its dipole in small fields, in PySCF (17 atoms): 333 s on 8 vCPUs (AMD EPYC).", "ωB97X-D3(BJ) single points of a neutral and its cation, with the neutral's Hartree–Fock orbitals and G0W0 levels, in PySCF (17 atoms): 68 s on 4 vCPUs (AMD EPYC)."]}